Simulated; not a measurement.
{"formula": "Pd2PtBi", "space_group": "P4/mmm", "property": "Bader charges", "method": {"name": "r²SCAN, with Bader's analysis of the density", "program": "our DFT code", "known_error": "In our tests on over 100 crystals, our DFT code's and VASP's mean charges of an element differed by 0.01 e in the median, and by about 0.3 e at most, in perchlorates, where our DFT code's match a calculation with all the electrons."}, "notes": ["A Bader charge is not an oxidation state: in a salt it's usually smaller, and in an alloy it also counts how the atoms share the space.", "Our own script averages the atoms' charges, and gives any maximum of the density on a bond between two like atoms of a non-metal or metalloid to those atoms.", "Electrons between the atoms, as in an electride, count as an atom's unless the density has a maximum there.", "The values leave out spin–orbit coupling."], "values": {"mean_charges_e": {"Pd": -0.14, "Pt": -0.53, "Bi": 0.8}, "mean_basin_volumes_Å3": {"Pd": 16.1, "Pt": 19.2, "Bi": 18.1}}, "structure": {"cell": {"a": 4.118, "c": 4.1}, "sites": [["Pd", "2e", 0, 0.5, 0.5], ["Pt", "1a", 0, 0, 0], ["Bi", "1c", 0.5, 0.5, 0]], "relaxed_in": "r²SCAN", "starting_structure": "a calculated one from the Alexandria database"}, "ground_state": {"method": "r²SCAN", "program": "our DFT code", "energy_above_hull_meV_per_atom": 67, "magnetic_order": "none"}, "run_times": {"this_property": ["Our DFT code, r²SCAN single point with Bader charges (4 atoms, 2,816 k-points): 31 s on 4 vCPUs (Intel Xeon)."]}}